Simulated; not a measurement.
{"formula": "TiGeO4", "space_group": "I-4m2", "property": "barrier to an ion's migration", "of": {"ion": "Ti", "charge": 4, "mechanism": "vacancy", "path": "the easiest"}, "method": {"name": "r²SCAN in a supercell, on paths from nudged elastic bands in the learned potential PET-MAD", "program": "The DFT code, with UPET 0.3.1 and ASE 3.30 for the paths", "known_error": "Ions with a charge of over 2, whose supercells err more, weren't tested against measurements, but plain r²SCAN missed 15 measured barriers of other vacancies by 0.12 eV on average."}, "notes": ["Within one search, any second potential only recalculates the energies, with no atom moved, and its figures aren't given here.", "The remaining notes are on the crystal's structure and ground state.", "The gap in r²SCAN is typically 20 to 30% too narrow, by our tests."], "caution": "Some of these results are doubtful; see the notes after them.", "structure": {"cell": {"a": 3.702, "c": 9.611}, "sites": [["Ti", "2a", 0, 0, 0], ["Ge", "2c", 0, 0.5, 0.25], ["O", "4e", 0, 0, 0.2089], ["O", "4f", 0, 0.5, 0.0539]], "relaxed_in": "r²SCAN", "starting_structure": "a calculated one from the Alexandria database"}, "values": {"barrier_eV": null}, "ground_state": {"method": "r²SCAN", "program": "dft", "energy_above_hull_meV_per_atom": 57, "magnetic_order": "none"}, "notes_on_the_results": {"notes": ["No barrier is given, since with the charge of Ti as a simple ion, the supercell of one of the vacancy's forms has no gap left, so either that isn't its charge or the supercell is too small.", "The search ran in the learned potential PET-MAD, in a supercell of 54 atoms that repeats every 9.2 Å, with the crystal's lattice held. The vacancy is made by removing Ti⁴⁺, against a uniform background charge. A real vacancy may take a lower charge than that.", "As the potential relaxes it in this supercell, without DFT, the vacancy can rest in several forms. The lowest turned up only along one of the paths, and is on a single site (1 atom of O has moved 1.3 Å). Another, which is 0.92 eV higher, is on a single site. In r²SCAN, the plain vacancy is the lowest, and the form that turned up along a path is 6.37 eV higher.", "Energies are counted from the vacancy's lowest form, and the potential's values, in the same supercell, are in brackets. Those values and all of the potential's other figures below come from structures that the potential relaxed and DFT didn't. The potential's figures are counted from its own lowest form, which it puts 0.92 eV below the one that is lowest in r²SCAN. The hop calculated in r²SCAN is one of 3.70 Å along a, with its saddle at 3.21 eV (3.71).", "The potential's own energies, on structures that it relaxed and DFT didn't, give 3.71 eV in this supercell. Taken as they stand, DFT's give a path in the ab plane at 3.21 eV. That figure fails a check, so it may be far off, and doesn't count as a value.", "The potential's own figures are also in doubt, since the vacancy's forms shift against each other by 2.47 eV between supercells of 54 and 324 atoms."]}, "run_times": {"this_property": ["The learned potential PET-MAD, relaxations and nudged elastic bands for a vacancy's hops, then single points of the smaller cell in PET-OMat (53 atoms, at least 3 paths, minima and saddles relaxed again with 323 atoms): 59 min on 16 vCPUs (Intel Xeon).", "The learned potential PET-MAD, finite-difference Hessian to precondition DFT's steps, 3 runs (53 atoms): 37 to 39 s each on 4 vCPUs (AMD EPYC), summing to 1.9 min.", "r²SCAN single point, 13 runs (53 atoms, 1 k-point, charged cell): 11 to 28 s each on 4 vCPUs (Intel Xeon), summing to 3.9 min.", "Together these used 16 vCPU-hours."]}}